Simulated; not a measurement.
{"formula": "MgZn2WN4", "space_group": "I-42m", "property": "Seebeck coefficient against doping and temperature", "of": {"carriers": "holes"}, "method": {"name": "Boltzmann equation at a constant relaxation time, on r²SCAN's bands with spin–orbit coupling", "program": "The DFT code and BoltzTraP2 26.3.1", "known_error": "In our only tests with gaps over 1 eV in r²SCAN, on three oxides and TiCoSb, whose gaps reach 2.2 eV, it fell short of all 14 measured coefficients, typically by a third."}, "notes": ["BoltzTraP2 interpolated the bands from 127 k-points that symmetry leaves distinct, and misses further points near the edges by about 1 meV.", "Each mass is that of one parabolic band with as many holes and the same conductivity or Seebeck coefficient.", "The values without an axis are for grains of all orientations side by side.", "While one sign of carrier conducts, the coefficient depends on how the relaxation time changes with energy, and not on its length. The second set of values has scattering in proportion to the density of states, which in doped crystals missed measurements by more, nearly always falling short, and sometimes had the wrong sign.", "Doping only moves the Fermi level in the static crystal's bands, which is crude at 10²¹ per cm³. Phonon drag and polarons are left out, and whether the crystal can be so doped or so heated isn't calculated.", "The remaining notes are on the crystal's structure and ground state.", "The gap in r²SCAN is typically 20 to 30% too narrow, by our tests."], "caution": "Some of these results are doubtful; see the notes after them.", "values": {"net_doping_per_cm3": [1e+18, 1e+19, 1e+20, 1e+21], "seebeck_coefficient_microvolt_per_K": {"300 K": [525, 332, 183, 107], "600 K": [717, 520, 333, 181], "900 K": [805, 607, 412, 231]}, "seebeck_coefficient_with_scattering_by_density_of_states_microvolt_per_K": {"300 K": [429, 235, 68, 18], "600 K": [560, 362, 176, 54], "900 K": [655, 457, 264, 108]}, "seebeck_coefficient_by_axis_microvolt_per_K": {"a": {"300 K": [522, 330, 185, 113], "600 K": [720, 523, 336, 181], "900 K": [802, 604, 409, 226]}, "c": {"300 K": [532, 338, 180, 90], "600 K": [711, 514, 326, 182], "900 K": [811, 613, 418, 242]}}, "conductivity_over_relaxation_time_1e18_per_ohm_m_s": {"300 K": [0.025, 0.24, 2.2, 18], "600 K": [0.019, 0.19, 1.8, 16], "900 K": [0.015, 0.15, 1.5, 14]}, "conductivity_over_relaxation_time_by_axis_1e18_per_ohm_m_s": {"a": {"300 K": [0.026, 0.25, 2.3, 19], "600 K": [0.02, 0.2, 1.9, 17], "900 K": [0.016, 0.16, 1.6, 15]}, "c": {"300 K": [0.023, 0.23, 2.2, 15], "600 K": [0.017, 0.17, 1.6, 14], "900 K": [0.014, 0.14, 1.4, 13]}}, "fermi_level_below_the_valence_band_top_eV": {"300 K": [-0.09, -0.02, 0.05, 0.17], "600 K": [-0.26, -0.14, -0.02, 0.13], "900 K": [-0.48, -0.3, -0.12, 0.08]}, "conductivity_mass_in_electron_masses": {"300 K": [1.1, 1.1, 1.3, 1.6], "600 K": [1.5, 1.5, 1.5, 1.8], "900 K": [1.8, 1.8, 1.9, 2.0]}, "seebeck_mass_in_electron_masses": {"300 K": [1.3, 1.3, 1.8, 3.9], "600 K": [2.8, 2.8, 3.1, 4.1], "900 K": [3.7, 3.7, 3.8, 4.2]}, "highest_power_factor_over_relaxation_time_1e10_W_per_m_K2_s": {"300 K": 20, "600 K": 52, "900 K": 74}, "doping_at_that_power_factor_per_cm3": {"300 K": 1e+21, "600 K": 1e+21, "900 K": 1e+21}, "seebeck_coefficient_at_that_power_factor_microvolt_per_K": {"300 K": 107, "600 K": 181, "900 K": 231}, "gap_of_these_bands_eV": 2.6}, "structure": {"cell": {"a": 4.699, "c": 8.965}, "sites": [["Mg", "2a", 0, 0, 0], ["Zn", "4d", 0, 0.5, 0.25], ["W", "2b", 0, 0, 0.5], ["N", "8i", 0.2305, 0.2305, 0.3804]], "relaxed_in": "r²SCAN", "starting_structure": "a calculated one from the Alexandria database"}, "ground_state": {"method": "r²SCAN", "program": "dft", "energy_above_hull_meV_per_atom": 10, "magnetic_order": "none"}, "notes_on_the_results": {"notes": ["The bands have a gap of 2.60 eV, against a gap of 2.67 eV without spin–orbit coupling.", "Within 0.3 eV of their top, the valence bands have maxima at the zone-boundary point k = (0, 0, 1) (one valley), at a point near k = (0.45, 0.45, 0) (4 valleys, in one spin–orbit branch, 0.10 eV lower), at the zone-boundary point k = (0.5, 0.5, 0) (2 valleys, in one spin–orbit branch, 0.12 eV lower), at the zone-boundary point k = (0, 0, 1) (one valley, 0.14 eV lower) and further off at other points. Here k is in the reciprocal axes of the conventional cell. Valleys with a barrier of under 15 meV between them count as one. Where the coupling parts the spins, a valley that is named for a point may lie beside it.", "The highest power factor is sought among the dopings of 10¹⁷ to 10²¹ per cm³ that give the coefficient the carriers' own sign, and leave the Fermi level within 0.5 eV of the gap. At 300, 600 and 900 K it is still rising at one of those limits."]}, "run_times": {"this_property": ["r²SCAN+SOC single point with band energies, 2 runs (8 atoms, 5×5×5 k-mesh): 4 s (bands at 50 k-points) and 16 s (bands at 85 k-points) on 16 vCPUs.", "r²SCAN+SOC single point with band energies (8 atoms, 5×5×5 k-mesh, bands at 20 k-points): 15 s on 4 vCPUs (Intel Xeon).", "BoltzTraP2, band interpolation and Boltzmann transport (8 atoms, 14 bands, 127 irreducible k-points): 8 s on 4 vCPUs (AMD EPYC).", "BoltzTraP2, band interpolation and search for valleys (8 atoms, 14 bands, 127 irreducible k-points): 4 s on 4 vCPUs (AMD EPYC).", "Together these used 7.1 vCPU-minutes."]}}